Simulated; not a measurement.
{"formula": "Ba3Ho2P4S16", "space_group": "Pbcn", "property": "relaxed structure and ground state", "method": {"name": "PBE", "program": "our DFT code", "in_general": "The crystal is relaxed with density functional theory in our DFT code, a plane-wave PAW code, using PBE, a GGA functional, with spin. DFT starts from a learned potential's guess (PET-MAD or PET-OMat) where that lies near the starting structure, and from the starting structure too where the guess goes far. A few collinear magnetic orders are tried wherever a moment survives, and the relaxation keeps the starting symmetry unless such an order lowers it. All this is at 0 K, for perfectly ordered crystals, without zero-point energy, spin–orbit coupling, a Hubbard U or long-range dispersion forces.", "caveats": ["Holding 4f in the core can leave false steps in formation energy against La and Lu, which keep it in the valence. We haven't measured them in PBE. A frozen 4f shell overstates the lanthanides' contraction. In our r²SCAN tests against measured cells, insulators' volumes were typically 2% too large with Pr or Nd and 1 to 2% too small with Dy to Tm, against 0.5% too large with Y, La or Lu.", "Our PAW files hold the 4f electrons of Ho in the core, as those of a trivalent ion, so its 4f moments and levels are left out unless a method treats that shell by name."]}, "notes": ["Ho is calculated as trivalent, with its 4f electrons held in the core, so their moment and levels are left out. Its PAW file is pslibrary's, regenerated by Quantum ESPRESSO 7.5's atomic code with an added f projector that was set by agreement with VASP.", "Holding 4f in the core can leave false steps in formation energy against La and Lu, which keep it in the valence. We haven't measured them in PBE. A frozen 4f shell overstates the lanthanides' contraction. In our r²SCAN tests against measured cells, insulators' volumes were typically 2% too large with Pr or Nd and 1 to 2% too small with Dy to Tm, against 0.5% too large with Y, La or Lu."], "values": {"volume_Å3_per_atom": 25.78, "density_g_per_cm3": 3.55, "formation_energy_eV_per_atom": -1.19, "band_gap_eV": 2.37, "least_direct_gap_eV": 2.38, "magnetic_order_without_4f_moments": "none"}, "structure": {"cell": {"a": 19.396, "b": 10.419, "c": 12.757}, "sites": [["Ba", "4c", 0, 0.1141, 0.25], ["Ba", "8d", 0.2264, 0.2086, 0.6035], ["Ho", "8d", 0.0729, 0.3733, 0.8871], ["P", "8d", 0.1021, 0.4951, 0.1401], ["P", "8d", 0.1311, 0.066, 0.9502], ["S", "8d", 0.0163, 0.3878, 0.0984], ["S", "8d", 0.032, 0.1227, 0.9144], ["S", "8d", 0.0679, 0.3209, 0.6703], ["S", "8d", 0.148, 0.0714, 0.111], ["S", "8d", 0.1498, 0.1115, 0.3915], ["S", "8d", 0.1512, 0.4344, 0.2702], ["S", "8d", 0.1666, 0.495, 0.5137], ["S", "8d", 0.1909, 0.2125, 0.8847]], "relaxed_in": "PBE", "starting_structure": "a measured one from the Crystallography Open Database", "before_relaxation": {"space_group": "Pbcn", "cell": {"a": 19.088, "b": 10.248, "c": 12.565}, "sites": [["Ba", "4c", 0, 0.1194, 0.25], ["Ba", "8d", 0.2275, 0.2105, 0.6114], ["Ho", "8d", 0.0733, 0.372, 0.8869], ["P", "8d", 0.1023, 0.4949, 0.1396], ["P", "8d", 0.131, 0.0621, 0.9515], ["S", "8d", 0.0157, 0.3869, 0.0988], ["S", "8d", 0.0315, 0.1194, 0.9145], ["S", "8d", 0.0691, 0.3194, 0.6691], ["S", "8d", 0.1469, 0.0697, 0.113], ["S", "8d", 0.1502, 0.1173, 0.3942], ["S", "8d", 0.1522, 0.4328, 0.2698], ["S", "8d", 0.1677, 0.494, 0.5137], ["S", "8d", 0.1921, 0.2078, 0.8853]]}}, "measured": ["The calculation began from the structure of COD 4000673 (Klawitter et al., Chemistry of Materials, 2005, doi:10.1021/cm051860n)."], "notes_on_the_results": {"notes": ["Relaxed Ba₃Ho₂P₄S₁₆: space group Pbcn, 100 atoms in the primitive cell, 25.78 Å³ per atom, 3.55 g/cm³", "Neighbours: Ba1 has 8 S at 3.30 to 3.46 Å [distorted BaS₈ cube]. Ba2 has 9 S at 3.25 to 3.65 Å. Ho has 8 S at 2.75 to 3.04 Å. P1 and P2 have 4 S at 2.01 to 2.09 Å. S1 and S3 have 1 P at 2.06 to 2.07 Å, 2 Ho at 2.82 to 3.04 Å and 1 Ba at 3.40 to 3.46 Å. S2 and S6 have 1 P at 2.01 to 2.06 Å, 1 Ho at 2.75 to 2.92 Å and 1 Ba at 3.30 to 3.52 Å. S4 has 1 P at 2.08 Å and 3 Ba (1 at 3.29, 1 at 3.35 and 1 at 3.40 Å). S5 has 1 P at 2.03 Å and 2 Ba at 3.25 and 3.42 Å. S7 and S8 have 1 P at 2.04 to 2.09 Å, 1 Ho at 2.79 to 2.84 Å and 2 Ba at 3.25 to 3.65 Å. The shortest Ba–P distance is 3.93 Å.", "Formation energy: −1.190 eV per atom, from bcc Ba (space group Im-3m), hcp Ho (space group P6_3/mmc), black P (space group Cmce; measured enthalpies usually start from red P or else from white P, which lies higher) and orthorhombic S₈ (space group Fddd).", "Magnetism: no moments survive from a start with parallel spins. Ho's 4f moment is left out, since its 4f electrons are held in the core.", "Band gap (PBE): 2.37 eV, indirect, from Γ to a point near k = (0.03, 0.25, 0.22). At their nearest, the two edges' k-points lie 0.19 Å⁻¹ apart. The least direct gap is 2.38 eV, at a point near k = (0, 0, 0.17). Here k is in the reciprocal axes of the conventional cell."]}, "run_times": {"this_calculation": ["The learned potential PET-OMat, first guess at the structure, which DFT may not use (100 atoms): 23 s on 4 vCPUs (AMD EPYC).", "Our DFT code, PBE single point, 2 runs (100 atoms): 1.8 min (18 k-points) and 2.8 min (4 k-points, spin-polarised) on 16 vCPUs (Intel Xeon).", "Our DFT code, PBE relaxation (100 atoms, 4 k-points, 7 steps): 3.2 min on 16 vCPUs (AMD EPYC).", "Our DFT code, PBE single point with band energies, 3 runs (100 atoms, 4 k-points): from 4.7 min (bands at 20 k-points) to 7.6 min (bands at 36 k-points) on 16 vCPUs (Intel Xeon), summing to 18 min.", "Together these used 6.8 vCPU-hours."]}}